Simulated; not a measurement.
{"formula": "SrC2", "space_group": "I4/mmm", "property": "infrared spectrum", "method": {"name": "r²SCAN, from the harmonic vibrations at Γ and the Born charges", "program": "dft", "known_error": "In our tests of r²SCAN on 200 measured infrared and Raman lines of 41 crystals, half of the frequencies were within 1.6% and nine in ten within 7%, soft ones worst, but no intensity was compared with a measurement."}, "notes": ["By symmetry, the optical modes are A1g + Eg, seen in Raman spectra alone; and A2u + Eu, seen in infrared spectra alone.", "Only a few kinds of bond are examined in naming a mode's motion, so it may also stretch others.", "The lines are at their harmonic, transverse frequencies. Stability away from Γ wasn't calculated. Intensities are areas, averaged over directions and for a mole of the formula as it's written. A relative one has the largest as 100, and is null where symmetry forbids the line. Brackets give the direction of the field that is absorbed. Only the main shares of the kinetic energy are given.", "The remaining notes are on the crystal's structure and ground state.", "The gap in r²SCAN is typically 20 to 30% too narrow, by our tests."], "structure": {"cell": {"a": 4.101, "c": 6.806}, "sites": [["Sr", "2a", 0, 0, 0], ["C", "4e", 0, 0, 0.408]], "relaxed_in": "r²SCAN", "starting_structure": "a calculated one from the Materials Project"}, "values": {"infrared_active_lines": 2, "strongest_line_cm-1": 196, "its_intensity_km_per_mol": 576, "total_intensity_km_per_mol": 817, "highest_polar_longitudinal_frequency_cm-1": 346, "lines": [{"frequency_cm-1": 196, "symmetry": "Eu (⊥ c)", "relative_intensity": 100, "raman_active": false, "kinetic_energy": "C 78%, Sr 22%", "motion": "shifts C₂ groups"}, {"frequency_cm-1": 240, "symmetry": "A2u (∥ c)", "relative_intensity": 42, "raman_active": false, "kinetic_energy": "C 78%, Sr 22%", "motion": "shifts C₂ groups"}, {"frequency_cm-1": 254, "symmetry": "Eg", "relative_intensity": null, "raman_active": true, "kinetic_energy": "C 100%", "motion": "turns C₂ groups"}, {"frequency_cm-1": 1905, "symmetry": "A1g", "relative_intensity": null, "raman_active": true, "kinetic_energy": "C 100%", "motion": "stretches C–C"}]}, "measured": ["The measured highest zone-centre phonon that isn't an LO mode is 1850 cm⁻¹ (quoted by Zaleski-Ejgierd et al., arXiv:cond-mat/0701633, 2007).", "A measured frequency includes anharmonicity, which a harmonic one leaves out, and a mode that the measurement doesn't see can lie higher."], "ground_state": {"method": "r²SCAN", "program": "dft", "energy_above_hull_meV_per_atom": 11, "magnetic_order": "none"}, "notes_on_the_results": {"notes": ["The Born charges, as means over directions and each element's atoms, are 2.29 for Sr and −1.15 for C."]}, "run_times": {"this_property": ["r²SCAN DFPT Γ-point phonons, permittivity and Born charges with their ground state (3 atoms, 245 k-points, further k-points of its own for the field's response): 15 s on 4 vCPUs (AMD EPYC)."]}}